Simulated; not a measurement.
{"material": "amorphous SiO₂/largely crystalline HfO₂ with an oxide layer of 75% U and 25% Te", "family": "dipole layers between amorphous silica and largely crystalline hafnia", "design": {"dopant": "Te", "codopant": "U", "share": 75}, "added_cations_1e14_per_cm2": {"Te": 1.81, "U": 5.44}, "method": "Learned potentials made this structure. NEP89 quenched the two films, and PET-MAD relaxed them, and then, with every mass set to 25 u, melted the middle of the stack at 5000 K, held it at 3200 K for 4.5 ps, cooled it to 1400 K in 9 ps and then to 100 K, and relaxed it. r²SCAN at 500 eV (PAW, Γ point, dipole correction) then relaxed it for up to 12 steps, towards 0.12 eV/Å. Atoms tagged 0 stayed where the potentials put them, and those tagged 2 moved as one body. The undoped stacks' and crystalline oxides' values were calculated beforehand in the DFT code, with the same PAW files. A threshold shift is the vacuum step of a blank, which is the same stack with a layer of HfO₂, less this stack's.", "check_against_measurements": "This method missed its check: for six elements, differences between mean shifts were 0.32 V off, where 0.25 was allowed and predicting no change gives 0.44. That supports a large change's direction, and not its size. The other quantities are unchecked. No measured shift was compared for Te. No measured shift was compared for U.", "limits": "There is no silicon channel, gate metal or fixed charge, and the layer was put at the interface by hand. The potentials have no explicit long-range electrostatics. PET-MAD's energies favour large dipoles more than r²SCAN's do, so it probably exaggerates differences between layers. The slab's free faces can set its gap. The melt's height is fixed by an assumed volume for each oxide, which the added thickness mostly repeats.", "note": "This is one small glass. Its step scatters from glass to glass by 0.6 to 1.2 V, depending on the layer, so only the mean of many is a prediction. A state's shares are as the DFT code divides it among the atoms, and another division would give other shares.", "zero_of_the_shifts": "The blank only adds HfO₂ to HfO₂, which should shift nothing, yet its vacuum step lies 0.26 ± 0.05 V from that of the stack with no layer, for an unknown cause. So the zero of these shifts is unsure by about that much, and those from the blank were mostly more negative than the measured ones.", "threshold_shift_of_all_cells_V": {"mean": -0.305, "standard_error": 0.071, "cells": 121, "mean_from_the_stack_with_no_layer": -0.029}, "r2SCAN": {"vacuum_step_hafnia_less_silica_eV": -0.871, "slab_gap_eV": 1.012, "highest_filled_state_shares": {"Si": 0.0, "O": 0.95, "Hf": 0.05, "U": 0.0, "Te": 0.0}, "lowest_empty_state_shares": {"Si": 0.0, "O": 0.08, "Hf": 0.0, "U": 0.91, "Te": 0.0}, "threshold_shift_V": -0.823, "largest_force_left_eV_per_angstrom": 0.116, "dopants": {"Te": {"effective_coordination_number": 2.93, "oxygen_bond_angstrom": 1.897, "share_of_its_oxygens_on_Si": 0.5, "share_of_its_oxygens_on_Hf": 0.0}, "U": {"effective_coordination_number": 3.88, "oxygen_bond_angstrom": 1.989, "share_of_its_oxygens_on_Si": 0.48, "share_of_its_oxygens_on_Hf": 0.26}}, "Si_O_Si_bridges": 38, "oxygens_on_one_Si": 20, "O_O_bonds": 0}, "structure_from_the_learned_potentials": {"cell_angstrom": [10.5, 10.5, 30.0], "elements": "Si O O O O O Si O O O O O Si Si O Si O O O Si O O O Si O Si Si Si O O Si Si O Si Si Si O O O Si Si O Si O O Si O O O O O Si O Si O O O O Si O Si O Si O O O O O O O O O O O O O O O Hf Hf O O O O O Hf Hf Hf Hf O O O O O O O Hf O Hf Hf O Hf O Hf Hf O O O O O Hf O O O O O O Hf O O O Hf O O Hf Hf O Hf O O Hf O Hf Hf O Hf O O O O O O Hf Hf O O O U O O O O U O O U O Te O O O Te O O O O U O U U O O O O", "tags": "110111110011111110000100100001110110001000001000001010101010001011100111111222121221212111212211212222212221112112122112121111122212212211122211111111111111111111111111111111", "positions_angstrom": [[9.984, 2.673, 11.283], [7.084, 1.854, 13.768], [5.498, 1.942, 7.572], [2.342, 5.7, 17.29], [7.768, 10.014, 12.562], [3.518, 8.078, 9.507], [2.507, 6.885, 9.172], [5.451, 9.043, 17.633], [8.62, 5.064, 6.472], [3.021, 6.167, 7.778], [8.951, 5.842, 14.102], [8.393, 5.82, 8.93], [4.851, 8.534, 10.274], [7.42, 1.101, 12.37], [3.608, 1.662, 12.298], [9.451, 1.078, 17.533], [5.398, 5.522, 13.102], [2.45, 4.68, 5.569], [6.457, 4.384, 7.801], [3.416, 8.642, 6.033], [3.221, 0.674, 7.212], [6.384, 7.303, 15.381], [1.993, 8.897, 6.829], [6.089, 3.212, 6.75], [9.418, 6.747, 11.142], [8.752, 9.887, 7.094], [2.376, 6.126, 6.263], [6.188, 8.374, 7.584], [5.011, 3.895, 5.746], [3.986, 1.563, 9.693], [8.448, 9.332, 16.123], [4.556, 1.025, 11.14], [9.232, 0.253, 5.794], [6.26, 6.374, 12.058], [8.597, 5.499, 10.491], [0.744, 7.982, 7.356], [3.233, 3.182, 7.564], [9.786, 8.64, 7.266], [1.043, 7.532, 8.886], [7.53, 5.58, 7.588], [8.826, 3.444, 6.373], [0.48, 1.343, 7.412], [0.002, 1.269, 5.852], [3.533, 9.895, 5.003], [2.392, 5.932, 10.488], [3.462, 3.5, 5.965], [7.404, 2.807, 5.902], [4.726, 8.61, 6.966], [8.807, 0.345, 8.413], [3.287, 2.171, 5.058], [6.382, 7.071, 19.318], [3.953, 1.818, 8.114], [3.65, 6.358, 14.911], [2.821, 0.724, 5.606], [1.112, 3.983, 18.384], [9.991, 2.781, 5.445], [6.132, 1.355, 11.379], [9.069, 2.975, 7.915], [4.077, 5.156, 13.972], [6.768, 6.92, 7.166], [9.789, 1.638, 8.472], [0.836, 6.633, 6.425], [1.184, 4.607, 16.84], [7.237, 9.408, 6.92], [4.517, 9.889, 11.076], [10.448, 1.922, 9.91], [0.975, 7.162, 12.919], [3.229, 7.18, 5.352], [1.272, 0.677, 5.091], [2.752, 4.77, 12.974], [1.778, 0.921, 14.426], [6.061, 8.633, 9.185], [2.926, 1.247, 17.138], [0.842, 8.886, 21.164], [0.833, 5.209, 20.886], [9.957, 5.351, 24.948], [1.9, 5.357, 24.987], [7.468, 3.609, 23.179], [1.875, 1.986, 18.849], [0.752, 0.102, 24.568], [8.831, 9.055, 21.15], [9.994, 3.601, 22.991], [1.901, 8.851, 24.988], [6.094, 8.834, 21.065], [4.702, 5.363, 24.929], [10.279, 0.143, 20.797], [3.332, 8.856, 23.453], [10.071, 3.618, 20.922], [7.525, 5.361, 19.713], [8.06, 1.904, 17.378], [4.703, 1.862, 24.931], [8.826, 3.687, 19.41], [9.994, 7.103, 22.991], [4.743, 7.108, 22.971], [1.211, 7.156, 19.39], [7.222, 3.98, 15.557], [8.585, 5.359, 23.475], [6.596, 0.14, 19.38], [8.584, 1.859, 23.475], [0.752, 7.104, 24.57], [7.47, 7.111, 23.18], [5.993, 0.111, 24.563], [4.702, 8.86, 24.927], [2.319, 8.833, 19.707], [0.754, 3.603, 24.57], [2.214, 0.103, 23.17], [4.742, 3.606, 22.975], [3.814, 10.466, 19.31], [8.176, 8.556, 17.479], [3.537, 5.361, 21.274], [5.994, 3.61, 24.562], [4.904, 1.03, 15.15], [8.985, 8.321, 14.954], [7.142, 5.361, 24.992], [3.678, 1.797, 21.382], [2.216, 3.606, 23.173], [9.957, 8.859, 24.947], [7.548, 8.75, 19.487], [8.812, 5.348, 21.4], [1.904, 1.852, 24.987], [7.804, 5.706, 17.524], [5.994, 7.111, 24.56], [4.268, 8.996, 15.395], [0.689, 2.83, 12.367], [5.026, 7.079, 20.875], [10.281, 7.097, 20.864], [1.279, 0.009, 19.32], [3.334, 1.856, 23.456], [7.145, 1.862, 24.997], [7.466, 0.112, 23.181], [4.831, 3.531, 20.82], [7.142, 8.862, 24.993], [3.332, 5.358, 23.455], [5.088, 0.171, 20.9], [2.214, 7.106, 23.168], [8.584, 8.862, 23.474], [3.559, 8.783, 21.311], [8.87, 7.048, 19.537], [8.83, 1.812, 21.288], [4.741, 0.109, 22.974], [9.962, 1.853, 24.944], [9.992, 0.099, 22.988], [2.346, 5.365, 19.519], [7.495, 2.011, 19.506], [9.514, 0.012, 16.307], [5.227, 7.364, 11.319], [7.036, 10.014, 15.525], [4.064, 7.06, 16.97], [6.139, 1.92, 21.072], [8.71, 1.852, 11.786], [5.47, 1.883, 17.396], [9.449, 4.158, 10.799], [2.388, 2.508, 13.878], [6.299, 3.683, 19.304], [6.072, 5.338, 21.164], [6.224, 2.369, 15.589], [10.298, 5.312, 16.428], [1.179, 5.604, 11.993], [7.098, 5.376, 11.12], [0.338, 1.833, 17.581], [7.379, 7.374, 12.738], [5.869, 8.858, 14.44], [3.34, 3.497, 19.384], [9.162, 0.391, 19.047], [2.876, 8.583, 17.444], [0.828, 2.079, 20.612], [4.343, 10.5, 17.243], [10.448, 9.536, 12.312], [9.222, 8.309, 12.709], [8.379, 5.985, 15.822], [1.649, 3.649, 15.568], [4.297, 3.648, 14.56], [3.736, 6.984, 19.261], [5.091, 5.605, 17.08]]}, "structure_after_r2SCAN": {"cell_angstrom": [10.5, 10.5, 30.0], "elements": "Si O O O O O Si O O O O O Si Si O Si O O O Si O O O Si O Si Si Si O O Si Si O Si Si Si O O O Si Si O Si O O Si O O O O O Si O Si O O O O Si O Si O Si O O O O O O O O O O O O O O O Hf Hf O O O O O Hf Hf Hf Hf O O O O O O O Hf O Hf Hf O Hf O Hf Hf O O O O O Hf O O O O O O Hf O O O Hf O O Hf Hf O Hf O O Hf O Hf Hf O Hf O O O O O O Hf Hf O O O U O O O O U O O U O Te O O O Te O O O O U O U U O O O O", "tags": "110111110011111110000100100001110110001000001000001010101010001011100111111222121221212111212211212222212221112112122112121111122212212211122211111111111111111111111111111111", "positions_angstrom": [[9.941, 2.622, 11.323], [6.915, 1.683, 13.802], [5.498, 1.942, 7.572], [1.911, 5.651, 16.998], [7.736, 9.943, 12.568], [3.452, 8.175, 9.414], [2.5, 6.91, 9.157], [4.949, 8.982, 17.397], [8.62, 5.064, 6.472], [3.021, 6.167, 7.778], [8.673, 5.849, 13.854], [8.395, 5.784, 8.925], [4.794, 8.514, 10.216], [7.384, 1.026, 12.393], [3.61, 1.622, 12.257], [9.019, 1.086, 17.276], [5.26, 5.45, 12.99], [2.45, 4.68, 5.569], [6.457, 4.384, 7.801], [3.416, 8.642, 6.033], [3.221, 0.674, 7.212], [6.028, 7.235, 15.199], [1.993, 8.897, 6.829], [6.089, 3.212, 6.75], [9.271, 6.679, 11.135], [8.752, 9.887, 7.094], [2.376, 6.126, 6.263], [6.188, 8.374, 7.584], [5.011, 3.895, 5.746], [3.997, 1.535, 9.684], [8.021, 9.28, 15.954], [4.572, 0.982, 11.113], [9.232, 0.253, 5.794], [6.11, 6.298, 11.929], [8.496, 5.408, 10.478], [0.744, 7.982, 7.356], [3.233, 3.182, 7.564], [9.786, 8.64, 7.266], [1.016, 7.511, 8.881], [7.53, 5.58, 7.588], [8.826, 3.444, 6.373], [0.48, 1.343, 7.412], [0.002, 1.269, 5.852], [3.533, 9.895, 5.003], [2.449, 5.988, 10.49], [3.462, 3.5, 5.965], [7.404, 2.807, 5.902], [4.726, 8.61, 6.966], [8.807, 0.345, 8.413], [3.287, 2.171, 5.058], [5.832, 6.982, 19.03], [3.953, 1.818, 8.114], [3.398, 6.354, 14.686], [2.821, 0.724, 5.606], [0.684, 3.906, 18.117], [9.991, 2.781, 5.445], [6.146, 1.314, 11.349], [9.069, 2.975, 7.915], [3.907, 5.136, 13.815], [6.768, 6.92, 7.166], [9.789, 1.638, 8.472], [0.836, 6.633, 6.425], [0.817, 4.487, 16.578], [7.237, 9.408, 6.92], [4.533, 9.847, 11.079], [10.393, 1.886, 9.939], [0.86, 6.977, 12.923], [3.229, 7.18, 5.352], [1.272, 0.677, 5.091], [2.661, 4.656, 12.813], [1.527, 0.775, 14.09], [6.052, 8.619, 9.185], [2.448, 1.203, 16.794], [0.303, 8.806, 20.88], [0.3, 5.132, 20.6], [9.393, 5.285, 24.675], [1.336, 5.291, 24.714], [6.904, 3.543, 22.906], [1.443, 1.886, 18.659], [0.188, 0.035, 24.295], [8.287, 9.03, 20.86], [9.431, 3.535, 22.717], [1.338, 8.784, 24.714], [5.542, 8.756, 20.809], [4.138, 5.297, 24.656], [9.745, 0.078, 20.54], [2.769, 8.79, 23.179], [9.534, 3.546, 20.662], [6.998, 5.28, 19.448], [7.629, 1.927, 17.022], [4.14, 1.796, 24.657], [8.308, 3.608, 19.132], [9.43, 7.037, 22.718], [4.179, 7.042, 22.697], [0.676, 7.075, 19.104], [6.873, 4.02, 15.195], [8.021, 5.293, 23.202], [6.074, 0.072, 19.142], [8.021, 1.793, 23.202], [0.189, 7.038, 24.296], [6.906, 7.045, 22.906], [5.429, 0.045, 24.289], [4.138, 8.794, 24.653], [1.766, 8.756, 19.418], [0.19, 3.536, 24.296], [1.65, 0.037, 22.896], [4.178, 3.54, 22.701], [3.257, 10.506, 18.988], [7.711, 8.57, 17.324], [3.002, 5.307, 20.993], [5.431, 3.544, 24.289], [4.4, 1.133, 14.908], [8.657, 8.22, 14.87], [6.578, 5.294, 24.719], [3.12, 1.716, 21.073], [1.653, 3.54, 22.899], [9.394, 8.793, 24.674], [6.988, 8.662, 19.259], [8.275, 5.261, 21.12], [1.34, 1.786, 24.714], [7.427, 5.605, 17.252], [5.431, 7.044, 24.286], [3.891, 8.991, 15.101], [0.681, 2.832, 12.343], [4.491, 7.003, 20.622], [9.754, 7.01, 20.602], [0.732, -0.07, 19.05], [2.77, 1.789, 23.182], [6.581, 1.796, 24.724], [6.903, 0.046, 22.907], [4.318, 3.467, 20.564], [6.578, 8.796, 24.72], [2.769, 5.292, 23.182], [4.535, 0.108, 20.637], [1.65, 7.04, 22.894], [8.021, 8.795, 23.2], [3.017, 8.747, 21.0], [8.32, 6.977, 19.305], [8.288, 1.752, 21.027], [4.177, 0.043, 22.7], [9.398, 1.786, 24.67], [9.429, 0.033, 22.715], [1.826, 5.298, 19.265], [6.971, 1.929, 19.296], [9.074, -0.024, 16.09], [5.051, 7.234, 11.162], [6.604, 9.911, 15.315], [3.644, 7.002, 16.773], [5.608, 1.852, 20.829], [8.707, 1.798, 11.92], [5.098, 1.772, 17.189], [9.328, 4.075, 10.829], [2.388, 2.32, 13.882], [5.78, 3.604, 19.038], [5.549, 5.271, 20.899], [5.938, 2.346, 15.498], [9.925, 5.141, 16.105], [1.154, 5.511, 11.878], [6.971, 5.285, 11.034], [-0.076, 1.794, 17.325], [7.146, 7.386, 12.574], [5.511, 8.748, 14.212], [2.869, 3.438, 19.114], [8.651, 0.472, 18.781], [2.41, 8.553, 17.149], [0.302, 2.017, 20.332], [3.838, 10.434, 16.945], [10.298, 9.312, 12.055], [9.078, 8.176, 12.662], [8.026, 5.897, 15.566], [1.418, 3.521, 15.378], [4.106, 3.66, 14.503], [3.207, 6.931, 18.991], [4.642, 5.522, 16.909]]}, "run_times": ["melt and quench of 2 cells with the learned potential PET-MAD, 64 runs (174 atoms): 2,227 to 6,177 s each on 4 vCPUs (AMD EPYC, Intel Xeon).", "r²SCAN relaxation, 127 runs (174 atoms): 573 to 6,241 s each on 16 vCPUs (AMD EPYC, Intel Xeon).", "HSE06 single point, 4 runs (174 atoms): 844 to 1,177 s each on 16 vCPUs (AMD EPYC)."]}